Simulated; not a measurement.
{"formula": "La2Al3Ge", "space_group": "R-3m", "property": "plasma frequency and Fermi velocity", "method": {"name": "r²SCAN", "program": "The DFT code and BoltzTraP2 26.3.1", "known_error": "In our tests on 28 metals, its plasma frequencies missed the measured ones by 13% in the median and were mostly too high, most of all in the magnets Fe and FeSn, at 1.7 and 2.6 times the measured."}, "notes": ["BoltzTraP2 interpolated the bands from 417 irreducible k-points. The sums over the Fermi surface are at 300 K, without spin–orbit coupling. The plasma frequency is Drude's, unscreened. All electrons are taken to have one mean free path λ, which isn't calculated. Correlations that make electrons heavier are left out."], "caution": "The crystal's structure or ground state is in some doubt; see the notes after the results.", "structure": {"cell": {"a": 5.694, "c": 14.18}, "sites": [["La", "6c", 0, 0, 0.3789], ["Al", "9d", 0.5, 0, 0.5], ["Ge", "3a", 0, 0, 0]], "relaxed_in": "r²SCAN", "starting_structure": "a calculated one from the Alexandria database"}, "values": {"plasma_frequency_eV": 3.38, "rms_fermi_velocity_1e5_m_per_s": 4.65, "resistivity_times_mean_free_path_1e-16_ohm_m2": 21.5, "lowest_plasma_frequency_eV": 3.08, "highest_plasma_frequency_eV": 3.52, "resistivity_times_mean_free_path_along_best_axis_1e-16_ohm_m2": 19.7, "resistivity_times_mean_free_path_along_worst_axis_1e-16_ohm_m2": 26.4}, "ground_state": {"method": "r²SCAN", "program": "dft", "energy_above_hull_meV_per_atom": 109, "magnetic_order": "none"}, "notes_on_the_results": {"notes": ["The plasma frequency is 3.52 eV in the ab plane and 3.08 along c, with a root mean square of 3.38. On their own k-mesh, these sums have 0.45 states per eV and atom at the Fermi level.", "The resistivity times λ is 19.7 × 10⁻¹⁶ Ω m² in the ab plane and 26.4 along c, with a harmonic mean of 21.5.", "The remaining notes are on the crystal's structure and ground state.", "Another structure of this formula, one built by analogy with a form of Pr₂Al₃Ge, in space group Pmm2, lies 107 meV per atom below the crystal."]}, "run_times": {"this_property": ["r²SCAN single point with band energies, 2 runs (6 atoms, 7×7×7 k-mesh): 10 s (bands at 65 k-points) and 13 s (bands at 189 k-points) on 4 vCPUs (Intel Xeon).", "r²SCAN single point with band energies, 3 runs (6 atoms, 7×7×7 k-mesh): from 7 s (bands at 417 k-points) to 9 s (bands at 320 k-points) on 16 vCPUs (Intel Xeon), summing to 24 s.", "BoltzTraP2, band interpolation and Boltzmann transport, 3 runs (6 atoms, 6 bands): from 4 s (65 irreducible k-points) to 6 s (417 irreducible k-points) on 4 vCPUs (AMD EPYC), summing to 16 s.", "Together these used 9.0 vCPU-minutes."]}}